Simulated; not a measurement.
{"formula": "HgCrNpO6", "space_group": "C2/c", "property": "Bader charges", "method": {"name": "r²SCAN+U (U = 1 eV on Cr and 1 eV on Np), with Bader's analysis of the density", "program": "our DFT code", "known_error": "In our tests on over 100 crystals, our DFT code's and VASP's mean charges of an element differed by 0.01 e in the median, and by about 0.3 e at most, in perchlorates, where our DFT code's match a calculation with all the electrons."}, "notes": ["A Bader charge is not an oxidation state: in a salt it's usually smaller, and in an alloy it also counts how the atoms share the space.", "Our own script averages the atoms' charges, and gives any maximum of the density on a bond between two like atoms of a non-metal or metalloid to those atoms.", "The values leave out spin–orbit coupling.", "The remaining notes are on the crystal's structure and ground state.", "The ground state's moments on neptunium are the spins alone, without the orbital moments that spin–orbit coupling brings. The real moments on neptunium, and their order, may be quite different, or they may vanish.", "In our tests on oxides, the gap in r²SCAN with a U missed measured ones by 0.5 eV on average, and was about as often too wide as too narrow.", "r²SCAN+U can choose the wrong magnetic order, or give one to a crystal that really has none.", "With a U, an order of the d orbitals can distort a crystal far more than it really does."], "caution": "The crystal's structure or ground state is in some doubt; see the notes after the results.", "structure": {"cell": {"a": 5.568, "b": 8.901, "c": 10.01, "beta": 91.26}, "sites": [["Hg", "4a", 0, 0, 0], ["Cr", "4e", 0, 0.2826, 0.25], ["Np", "4e", 0, 0.6258, 0.25], ["O", "8f", 0.12, 0.4522, 0.1468], ["O", "8f", 0.1453, 0.1486, 0.1378], ["O", "8f", 0.1887, 0.2236, 0.6509]], "relaxed_in": "r²SCAN+U (U = 1 eV on Cr and 1 eV on Np)", "starting_structure": "a calculated one from the Alexandria database"}, "values": {"mean_charges_e": {"Hg": 1.2, "Cr": 2.06, "Np": 2.82, "O": -1.01}, "mean_basin_volumes_Å3": {"Hg": 19.8, "Cr": 6.9, "Np": 14.6, "O": 13.8}}, "ground_state": {"method": "r²SCAN+U", "program": "our DFT code", "energy_above_hull_meV_per_atom": 85, "magnetic_order": "ferromagnetic", "kind_of_order_is_decided_in_this_method": false}, "notes_on_the_results": {"notes": ["The remaining notes are on the crystal's structure and ground state.", "The crystal's relaxation moved far from the starting structure.", "The crystal's relaxation began in space group P-31c with 18 atoms in the primitive cell, and didn't keep that symmetry.", "The magnetic order is undecided, since no other order was obtained on this structure."]}, "run_times": {"this_property": ["Our DFT code, r²SCAN+U single point with Bader charges (18 atoms, 180 k-points, spin-polarised): 92 s on 16 vCPUs (Intel Xeon)."]}}